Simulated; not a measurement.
{"formula": "AgMoBrCl6", "space_group": "P1", "property": "relaxed structure and formation energy", "method": {"name": "r²SCAN+rVV10", "program": "dft", "known_error": "On layered crystals in our tests, it missed measured formation enthalpies by 0.08 eV per atom and volumes by 1.9% on average. Its competing phases and elements may have used any of our builds. Put on one zero, their energies agreed within 0.13 meV per atom in nine of ten, but about one magnetic run in fifty ended in another state."}, "notes": ["The hull is built from a list of measured and predicted phases of these elements, in the same method. Most of those were relaxed by a learned potential and then loosely by DFT, which in a few left the potential's cell as it was.", "In our tests the cohesive energies of 22 transition metals missed by 0.4 eV per atom on average, and a compound carries its elements' errors in proportion.", "A label such as Cl1 counts that element's sites, in the structure's order.", "Our list of phases has no other structure of this formula, so none was compared.", "r²SCAN+rVV10 puts Cu's and Ag's filled d levels too high, so such a compound's gap is typically 1 to 2 eV too narrow, and can close."], "caution": "Some of these results are doubtful; see the notes after them.", "structure": {"cell": {"a": 6.232, "b": 6.383, "c": 8.05, "alpha": 62.76, "beta": 64.01, "gamma": 67}, "sites": [["Ag", "1a", 0, 0, 0], ["Mo", "1a", 0.6774, 0.1142, 0.5756], ["Br", "1a", 0.2786, 0.6845, 0.1881], ["Cl", "1a", 0.0854, 0.9591, 0.5014], ["Cl", "1a", 0.2415, 0.2818, 0.6769], ["Cl", "1a", 0.645, 0.1217, 0.2978], ["Cl", "1a", 0.6039, 0.7373, 0.7382], ["Cl", "1a", 0.6456, 0.1287, 0.8754], ["Cl", "1a", 0.7257, 0.5016, 0.4067]], "relaxed_in": "r²SCAN+rVV10", "before_relaxation": {"source": "a calculated one from the Alexandria database", "space_group": "P1", "cell": {"a": 6.538, "b": 6.803, "c": 7.925, "alpha": 71.86, "beta": 67.61, "gamma": 70.59}, "sites": [["Ag", "1a", 0, 0, 0], ["Mo", "1a", 0.6671, 0.0958, 0.5898], ["Br", "1a", 0.2749, 0.7484, 0.1636], ["Cl", "1a", 0.0531, 0.9698, 0.4994], ["Cl", "1a", 0.2718, 0.2412, 0.7139], ["Cl", "1a", 0.6202, 0.0441, 0.3351], ["Cl", "1a", 0.6265, 0.7626, 0.7532], ["Cl", "1a", 0.6775, 0.1708, 0.8706], ["Cl", "1a", 0.7151, 0.4336, 0.4305]]}}, "values": {"formation_energy_eV_per_atom": -0.809, "energy_above_hull_meV_per_atom": 84, "cohesive_energy_eV_per_atom": 2.87, "band_gap_eV": 0.44, "gap_is_direct": false, "least_direct_gap_eV": 0.57, "density_g_per_cm3": 3.32, "volume_Å3_per_atom": 27.62, "magnetic_order": "none", "dimensions_of_bonding": 2, "is_polar": true, "nearest_neighbours_Å": {"Mo–Cl": 2.25, "Ag–Br": 2.48}, "neighbours": {"Ag": "1 Br at 2.48 Å and 3 Cl (1 at 2.52, 1 at 2.58 and 1 at 2.64 Å) [AgBrCl₃, with angles of 82 to 151°]", "Mo": "6 Cl at 2.25 to 2.40 Å [MoCl₆ octahedron, angles 83 to 96°]", "Br": "1 Ag at 2.48 Å", "Cl1, Cl4 and Cl6": "1 Mo at 2.25 to 2.28 Å", "Cl2, Cl3 and Cl5": "1 Mo at 2.31 to 2.40 Å and 1 Ag at 2.52 to 2.64 Å (Mo–Cl–Ag 114 to 128°)"}, "lowest_mixture_of_other_formulas": [{"formula": "MoCl6", "space_group": "P-31m", "share_of_atoms": 0.518, "formation_energy_eV_per_atom": -1.017, "structure_is_from": "the Materials Project"}, {"formula": "MoCl5", "space_group": "P-1", "share_of_atoms": 0.222, "formation_energy_eV_per_atom": -1.102, "structure_is_from": "the Materials Project"}, {"formula": "Ag3Br4", "space_group": "C2/m", "share_of_atoms": 0.13, "formation_energy_eV_per_atom": -0.397, "structure_is_by_analogy": true}, {"formula": "Ag3Br2Cl2", "space_group": "P-1", "share_of_atoms": 0.13, "formation_energy_eV_per_atom": -0.531, "structure_is_from": "OQMD"}], "energy_above_that_mixture_meV_per_atom": 84}, "notes_on_the_results": {"notes": ["DFT reaches this structure both by itself and after a learned potential has taken the relaxation's first steps. No distortion of lower symmetry was looked for, except any that an order of spins or orbitals brings, so the crystal may be unstable against one.", "With a gap as narrow as this crystal's, r²SCAN+rVV10 can put the wrong valley lowest, as it does in Ge.", "The crystal's relaxation moved far from the starting structure.", "Through its 1 Br and 3 Cl, Ag shares corners with 3 Mo. Through its 6 Cl, Mo shares corners with 3 Ag.", "The strongest bonds, judged by their lengths, form layers, and the shortest contact between those is Cl–Cl at 3.31 Å.", "The formation energy is relative to fcc Ag, bcc Mo, solid Br₂ and Cl₂ molecules.", "No moments survive from a start with parallel spins.", "The band gap is indirect, from the zone-boundary point k = (0.5, 0, 0) to the zone-boundary point k = (0.5, 0, 0.5). The least direct gap lies at the zone-boundary point k = (0, 0.5, 0.5). Here k is in the reciprocal axes of the conventional cell."]}, "run_times": {"relaxation_and_ground_state": ["The learned potential PET-MAD, first guess at the structure, which DFT may not use (9 atoms): 18 s on 4 vCPUs (AMD EPYC).", "r²SCAN+rVV10 single point, 3 runs (9 atoms): from 9 s (192 k-points) to 16 s (48 k-points, spin-polarised) on 16 vCPUs, summing to 39 s.", "r²SCAN+rVV10 single point (9 atoms, 36 k-points, spin-polarised): 57 s on 4 vCPUs (Intel Xeon).", "r²SCAN+rVV10 relaxation, 5 runs (9 atoms): from 6 s (80 k-points, 2 steps) to 25 s (180 k-points, 2 steps) on 16 vCPUs, summing to 84 s.", "r²SCAN+rVV10 single point with band energies, 3 runs (9 atoms, 100 k-points): from 12 s (bands at 51 k-points) to 23 s (bands at 275 k-points) on 16 vCPUs (Intel Xeon), summing to 47 s.", "Together these used 50 vCPU-minutes."]}}